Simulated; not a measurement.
{"formula": "C7H2BrCl2N", "space_group": "P2_1/c", "property": "orbital make-up of the electronic states", "method": {"name": "r²SCAN+rVV10, with Löwdin's projections of the states", "program": "our DFT code", "known_error": "In our tests on 61 crystals, our DFT code and VASP agreed within 0.05 eV on a centre and 1 point on a share nine times in ten, but another choice of orbitals often changes a share by 10 to 60% of itself, and typically moves a centre by 0.1 eV, or by 0.3 for an early metal's d and 0.7 for a metal's p."}, "notes": ["Our DFT code projects the states on free atoms' orbitals, made orthogonal by Löwdin's method, and our own script averages over energy, so counts and shares are approximate.", "A shell's centre is the mean energy of the middle 80% of its filled states, over all its element's atoms, and its marks are the means around their 10% and 90% points. Its count includes its share of the bonds, so a formally empty shell has one too.", "What a shell has below the lowest energy that is counted, as in the 2s bands of N, O and F, is left out, so its count can be short.", "Energies are from the valence-band top, and states are counted down to −12 eV. A shell may have gaps between its marks, so its centre is a mean and needn't be a level. Weight in a distant band can pull a mark far out, and the centre too.", "The shares of the highest filled and the lowest empty state are means over any states that are degenerate with them. Those within 0.3 eV can differ, since a flatter band nearby can outweigh that state.", "The rest of the states lies in shells that aren't named, such as most elements' outer s, or in no orbital, as between the atoms.", "These states are calculated without spin–orbit coupling, which would split Br 4p.", "The remaining notes are on the crystal's structure and ground state.", "In a crystal of molecules, the gap in r²SCAN+rVV10 was typically 35 to 45% narrower than by G₀W₀ in our tests."], "values": {"filled_shells": {"C 2p": {"electrons_per_atom": 2.6, "centre_eV": -4.87, "lower_mark_eV": -9.5, "upper_mark_eV": -0.9}, "H 1s": {"electrons_per_atom": 0.7, "centre_eV": -5.69, "lower_mark_eV": -9.1, "upper_mark_eV": -3.7}, "N 2p": {"electrons_per_atom": 3.5, "centre_eV": -2.85, "lower_mark_eV": -4.1, "upper_mark_eV": -1.3}, "Br 4p": {"electrons_per_atom": 5.0, "centre_eV": -1.74, "lower_mark_eV": -4.9, "upper_mark_eV": -0.3}, "Cl 3p": {"electrons_per_atom": 5.0, "centre_eV": -3.0, "lower_mark_eV": -6.3, "upper_mark_eV": -1.1}}, "shares_within_0.3_eV_of_the_valence_band_top_percent": {"C 2p": 45, "Br 4p": 36, "N 2p": 9, "Cl 3p": 9, "the rest": 1}, "shares_within_0.3_eV_of_the_conduction_band_bottom_percent": {"C 2p": 73, "N 2p": 15, "Br 4p": 4, "Cl 3p": 3, "the rest": 5}, "shares_of_the_highest_filled_state_percent": {"Br 4p": 45, "C 2p": 41, "N 2p": 9, "Cl 3p": 4, "the rest": 1}, "shares_of_the_lowest_empty_state_percent": {"C 2p": 70, "N 2p": 16, "Cl 3p": 3, "Br 4p": 3, "H 1s": 1, "the rest": 7}}, "structure": {"cell": {"a": 3.831, "b": 11.681, "c": 17.651, "beta": 96.34}, "sites": [["C", "4e", 0.0333, 0.2189, 0.4514], ["C", "4e", 0.0644, 0.1681, 0.3813], ["C", "4e", 0.0619, 0.7273, 0.1843], ["C", "4e", 0.1219, 0.6742, 0.5427], ["C", "4e", 0.224, 0.665, 0.681], ["C", "4e", 0.248, 0.6174, 0.6087], ["C", "4e", 0.3626, 0.6074, 0.7483], ["H", "4e", 0.1398, 0.6353, 0.4878], ["H", "4e", 0.1888, 0.0855, 0.3767], ["N", "4e", 0.4824, 0.5604, 0.8027], ["Br", "4e", 0.2178, 0.1458, 0.5421], ["Cl", "4e", 0.0079, 0.6706, 0.2717], ["Cl", "4e", 0.4287, 0.0169, 0.1027]], "relaxed_in": "r²SCAN+rVV10", "starting_structure": "a measured one from the Crystallography Open Database"}, "ground_state": {"method": "r²SCAN+rVV10", "program": "our DFT code", "energy_above_hull_meV_per_atom": 290, "magnetic_order": "none"}, "run_times": {"this_property": ["Our DFT code, r²SCAN+rVV10 single point with density of states (52 atoms, 63 k-points, 300-point k-mesh for the density of states): 78 s on 16 vCPUs (AMD EPYC)."]}}